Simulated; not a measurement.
{"formula": "Ho9CSb5O4", "space_group": "P4/n", "property": "relaxed structure and formation energy", "method": {"name": "r²SCAN", "program": "our DFT code", "known_error": "On compounds of trivalent lanthanides with 4f in the core in our tests, it missed measured volumes by 1.5% and five formation enthalpies by 0.1 eV per atom on average. Its competing phases and elements may have used any of our builds. Put on one zero, their energies agreed within 0.13 meV per atom in nine of ten, but about one magnetic run in fifty ended in another state."}, "notes": ["A learned potential took the relaxation's first steps, and DFT finished it. No distortion of lower symmetry was looked for, except any that an order of spins or orbitals brings, so the crystal may be unstable against one.", "The values with spin–orbit coupling rest on a further run, with no atom moved. All the others leave it out. The coupling's change in the states at the Fermi level is from a coarse mesh of k-points, which in our tests left it up to 0.06 per eV per atom off.", "The hull is built from a list of measured and predicted phases of these elements, in the same method. Most of those were relaxed by a learned potential and then loosely by DFT, which in a few left the potential's cell as it was.", "The states at the Fermi level are averaged over about 0.1 eV.", "A label such as Ho1 counts that element's sites, in the structure's order.", "Our list of phases has no other structure of this formula, so none was compared.", "Ho is calculated as trivalent, with its 4f electrons held in the core, so their moment and levels are left out. Its PAW file is pslibrary's, regenerated with an added f projector that was set by agreement with VASP.", "Holding 4f in the core leaves false steps in formation energy from one lanthanide to the next. In our tests against measurement, and relative to La₂O₃, the sesquioxides in plain r²SCAN are bound too weakly by 0.4 eV for each Pr, 0.25 for Nd and 0.1 for Sm, and too strongly by up to 0.1 for Tb to Er and 0.2 for Tm. Gd's and Lu's, with 4f in the valence, are 0.15 and 0.2 too weak on that scale. The steps are smaller in alloys. The energy above the hull mostly cancels these steps. A frozen 4f shell overstates the lanthanides' contraction.", "Its values with spin–orbit coupling are our DFT code's without it, plus the changes that VASP finds in r²SCAN, since our DFT code can't add it with our PAW files that hold 4f electrons in the core."], "structure": {"origin_choice": 2, "cell": {"a": 9.813, "c": 8.945}, "sites": [["Ho", "2c", 0.25, 0.25, 0.1886], ["Ho", "8g", 0.0257, 0.1699, 0.5037], ["Ho", "8g", 0.0452, 0.6448, 0.1635], ["C", "2c", 0.25, 0.25, 0.4403], ["Sb", "2c", 0.25, 0.25, 0.8331], ["Sb", "8g", 0.0577, 0.6534, 0.8067], ["O", "8g", 0.0234, 0.6282, 0.4066]], "relaxed_in": "r²SCAN", "before_relaxation": {"source": "a calculated one from the Materials Project", "space_group": "P4/n", "origin_choice": 2, "cell": {"a": 9.898, "c": 8.951}, "sites": [["Ho", "2c", 0.25, 0.25, 0.1865], ["Ho", "8g", 0.0258, 0.1696, 0.5027], ["Ho", "8g", 0.0455, 0.6452, 0.1628], ["C", "2c", 0.25, 0.25, 0.4394], ["Sb", "2c", 0.25, 0.25, 0.8257], ["Sb", "8g", 0.0571, 0.6527, 0.8082], ["O", "8g", 0.0241, 0.6288, 0.4079]]}}, "values": {"formation_energy_eV_per_atom": -2.19, "energy_above_hull_meV_per_atom": 0, "band_gap_eV": 0.0, "states_at_fermi_level_per_eV_per_atom": 0.08, "unenhanced_sommerfeld_coefficient_mJ_per_K2_per_mol_of_atoms": 0.18, "density_g_per_cm3": 8.36, "volume_Å3_per_atom": 22.67, "magnetic_order_without_4f_moments": "none", "formation_energy_with_spin_orbit_eV_per_atom": -2.183, "band_gap_with_spin_orbit_eV": 0.0, "states_at_fermi_level_with_spin_orbit_per_eV_per_atom": 0.06, "dimensions_of_bonding": 3, "is_polar": false, "nearest_neighbours_Å": {"Ho–O": 2.19, "Ho–C": 2.25, "Ho–Sb": 3.07}, "neighbours": {"Ho1": "1 C at 2.25 Å, 5 Sb (4 at 3.17 and 1 at 3.18 Å) and 4 Ho at 3.66 Å", "Ho2": "3 O (1 at 2.19, 1 at 2.26 and 1 at 2.29 Å), 1 C at 2.41 Å, 6 Ho at 3.31 to 3.68 Å and 2 Sb at 3.38 and 3.41 Å [2 more Sb at 3.76 to 3.78 Å]", "Ho3": "1 O at 2.19 Å, 5 Sb at 3.07 to 3.19 Å and 2 Ho at 3.56 and 3.68 Å", "C": "5 Ho (1 at 2.25 and 4 at 2.41 Å) [CHo₅ square pyramid]", "Sb1": "5 Ho (4 at 3.07 and 1 at 3.18 Å) [4 more Ho at 3.76 Å]", "Sb2": "7 Ho at 3.09 to 3.41 Å [1 more Ho at 3.78 Å]", "O": "4 Ho (2 at 2.19, 1 at 2.26 and 1 at 2.29 Å)"}, "lowest_mixture_of_other_formulas": [{"formula": "HoSb", "space_group": "Fm-3m", "share_of_atoms": 0.526, "formation_energy_eV_per_atom": -1.365, "structure_is_from": "the Materials Project"}, {"formula": "Ho2O3", "space_group": "Ia-3", "share_of_atoms": 0.263, "formation_energy_eV_per_atom": -3.946, "structure_is_from": "the Materials Project"}, {"formula": "Ho2CO", "space_group": "C2/c", "share_of_atoms": 0.21, "formation_energy_eV_per_atom": -2.022, "structure_is_from": "Alexandria"}], "energy_above_that_mixture_meV_per_atom": -7}, "notes_on_the_results": {"notes": ["Through its 1 C, Ho1 shares corners with 4 Ho (Ho–C–Ho 104°). Through its 1 C and 3 O, Ho2 shares edges with 3 Ho, and corners with 7 Ho (Ho–O/C–Ho 104 to 153°). Through its 1 O, Ho3 shares corners with 3 Ho (Ho–O–Ho 108 to 117°). That count leaves out Sb.", "The formation energy is relative to hcp Ho (taken without spin, though weak 5d moments would lower that metal by about 20 meV per atom in r²SCAN with 4f frozen), graphite, rhombohedral Sb and O₂ molecules.", "The relaxed crystal is itself among the listed phases, one from the Materials Project, and the Materials Project or the COD lists a sample in its space group.", "No lower state came from starting with parallel spins."]}, "run_times": {"relaxation_and_ground_state": ["The learned potential PET-OMat, first guess at the structure, which DFT may not use (38 atoms): 9 s on 4 vCPUs (Intel Xeon).", "Our DFT code, r²SCAN single point, 5 runs (38 atoms): from 12 s to 26 s (both of those: 36 k-points, spin-polarised, light settings) on 16 vCPUs, summing to 92 s.", "Our DFT code, r²SCAN relaxation (38 atoms, 54 k-points, 5 steps): 26 s on 16 vCPUs (AMD EPYC).", "Our DFT code, r²SCAN single point with band energies (38 atoms, 54 k-points, bands at 62 k-points): 44 s on 16 vCPUs (Intel Xeon)."]}}